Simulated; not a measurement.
{"material": "amorphous Al₀.₉Ta₀.₁O₁.₆ on InGaSb₂", "family": "amorphous insulators on silicon, germanium and other cubic channels", "design": {"channel": "InGaSb2", "host": "Al", "guest": "Ta", "share": 0.1, "nitrogen": 0}, "what": "one periodic stack of amorphous Al₀.₉Ta₀.₁O₁.₆ and InGaSb₂(001), with two interfaces", "formula": "Al67Ga24In24Ta7O130Sb40", "method": "A stack is periodic, with two abrupt interfaces on InGaSb₂(001), and has no native oxide, interlayer, hydrogen or fixed charge. Both of the channel's faces end in Ga and In. The insulator has just enough extra anions to take the electrons of the faces' cut bonds. The channel is an unstrained, ordered cell of eight atoms, and not a random alloy. The insulator was melted and quenched between the faces by the learned potential PET-MAD, with every mass set to 25 u, under restraints that keep the channel whole, its back bonds free of anions, the anions apart and the film unpolarised. Then r²SCAN relaxed it for up to about eight steps at one k-point, with the channel's inner planes held, and lined up the two sides by the potentials at their atoms. The insulator's edges are medians over 6 cells of the glass alone, which PET-MAD quenched and r²SCAN relaxed. They are from PBE0 with 1/ε∞ of exact exchange, in one snapshot of PET-MAD's zero-point and 300 K vibrations. The channel's edges are HSE06's at r²SCAN's lattice, with the valence edge raised as spin–orbit coupling raises r²SCAN's. The code is our DFT code, but for the channel's lattice and spin–orbit shift and the glass's ε∞, which are VASP's.", "check_against_measurements": {"summary": "This method failed its check, against internal photoemission from one group on 12 channels and photoemission from seven groups on silicon. Between channels, a change in the insulator's conduction edge over the channel's valence edge was 0.68 eV off (root mean square), where 0.5 was allowed and predicting no change gives 0.70. A change of insulator was 0.69 eV off for electrons, against 0.64, and 0.87 for holes, against 0.92. Without silica, both were about twice as far off as predicting no change. Against internal photoemission, the conduction edges of insulators other than silica lay 0.5 eV too low on silicon, on average, and 0.5 eV too high on germanium. Barriers for holes were 0.7 eV too high on average, and Al₂O₃'s and HfO₂'s on silicon 0.9 to 2.3 eV too high. Nine of the alloy channels weren't compared, SiGe among them. The channel's gap, which the barrier for electrons subtracts, is unchecked, as are the density, the permittivity and the bonds.", "properties": {}}, "caveats": ["The potential feels no long-range field, and it sets where the ions near the interface end up, and so the interface's dipole. Melting eight pairs again in r²SCAN moved their mean barriers by up to 0.7 eV, and the standard errors leave that out.", "A stack has a gap if r²SCAN gives it over 0.3 eV at its one k-point. The others are averaged in, and the mean is unsound if they are the majority.", "By our own rule, a cell is partly crystallised if its cations' strongest Bragg peak is over half a perfect crystal's. Glassy ones have 0.15 to 0.4 of it, and some lie between.", "The hybrid's gaps of these glasses can miss those of real films by about 2 eV either way. Silica's is 9.9 eV against a measured 8.9 (Afanas'ev and Stesmans, 2000)."], "caution": "Some of these results are doubtful; see the notes after them.", "this_stack": {"electron_barrier_ev": 2.811, "hole_barrier_ev": 4.225, "r2scan_gap_at_one_k_point_ev": 0.916}, "mean_of_all_stacks": {"electron_barrier_ev": 3.207, "hole_barrier_ev": 3.828, "percent_with_a_gap": 100.0}, "partly_crystallised": false, "strongest_bragg_peak_of_the_cations": 0.187, "mean_atom_of_the_channel_faces": {"bonds_to_insulator_anions": 2.188, "bonds_to_insulator_cations": 0.375, "bonds_along_the_face": 0.0, "share_with_under_four_bonds": 0.062}, "largest_force_left_ev_angstrom": 0.15, "quench_ps": 13.8, "structure_from_learned_potential": {"lattice_angstrom": [[12.697, 0.0, 0.0], [0.0, 12.697, 0.0], [0.0, 0.0, 33.605]], "sites_fractional": [["Ga", 0.0449, 0.0282, 0.4812], ["In", 0.2433, 0.2421, 0.4833], ["Ga", 0.9613, 0.4687, 0.4538], ["In", 0.2931, 0.7319, 0.488], ["Ga", 0.5279, 0.0135, 0.4567], ["In", 0.7412, 0.2424, 0.4497], ["Ga", 0.5121, 0.5037, 0.463], ["In", 0.7005, 0.7151, 0.488], ["Sb", 0.1262, 0.3684, 0.4261], ["Sb", 0.3807, 0.1373, 0.4255], ["Sb", 0.141, 0.8721, 0.4391], ["Sb", 0.3862, 0.6303, 0.4224], ["Sb", 0.6178, 0.3858, 0.4127], ["Sb", 0.9065, 0.1165, 0.4253], ["Sb", 0.6296, 0.8581, 0.4232], ["Sb", 0.8698, 0.6415, 0.4305], ["Ga", 0.0039, 0.2493, 0.3773], ["In", 0.2492, 0.9987, 0.3812], ["Ga", 0.0062, 0.7597, 0.3839], ["In", 0.2513, 0.5019, 0.3778], ["Ga", 0.4959, 0.2514, 0.3757], ["In", 0.7577, 0.9994, 0.3793], ["Ga", 0.502, 0.7521, 0.3763], ["In", 0.7626, 0.5144, 0.3752], ["Sb", 0.1164, 0.125, 0.3306], ["Sb", 0.3836, 0.375, 0.3306], ["Sb", 0.1164, 0.625, 0.3306], ["Sb", 0.3836, 0.875, 0.3306], ["Sb", 0.6164, 0.125, 0.3306], ["Sb", 0.8836, 0.375, 0.3306], ["Sb", 0.6164, 0.625, 0.3306], ["Sb", 0.8836, 0.875, 0.3306], ["Ga", 0.0, 0.0, 0.2834], ["In", 0.25, 0.25, 0.2834], ["Ga", 0.0, 0.5, 0.2834], ["In", 0.25, 0.75, 0.2834], ["Ga", 0.5, 0.0, 0.2834], ["In", 0.75, 0.25, 0.2834], ["Ga", 0.5, 0.5, 0.2834], ["In", 0.75, 0.75, 0.2834], ["Sb", 0.1164, 0.375, 0.2362], ["Sb", 0.3836, 0.125, 0.2362], ["Sb", 0.1164, 0.875, 0.2362], ["Sb", 0.3836, 0.625, 0.2362], ["Sb", 0.6164, 0.375, 0.2362], ["Sb", 0.8836, 0.125, 0.2362], ["Sb", 0.6164, 0.875, 0.2362], ["Sb", 0.8836, 0.625, 0.2362], ["Ga", 0.0, 0.25, 0.1889], ["In", 0.25, 0.0, 0.1889], ["Ga", 0.0, 0.75, 0.1889], ["In", 0.25, 0.5, 0.1889], ["Ga", 0.5, 0.25, 0.1889], ["In", 0.75, 0.0, 0.1889], ["Ga", 0.5, 0.75, 0.1889], ["In", 0.75, 0.5, 0.1889], ["Sb", 0.1164, 0.125, 0.1417], ["Sb", 0.3836, 0.375, 0.1417], ["Sb", 0.1164, 0.625, 0.1417], ["Sb", 0.3836, 0.875, 0.1417], ["Sb", 0.6164, 0.125, 0.1417], ["Sb", 0.8836, 0.375, 0.1417], ["Sb", 0.6164, 0.625, 0.1417], ["Sb", 0.8836, 0.875, 0.1417], ["Ga", 0.0088, 0.9926, 0.0946], ["In", 0.2356, 0.2642, 0.093], ["Ga", 0.0002, 0.498, 0.0947], ["In", 0.2495, 0.7507, 0.0922], ["Ga", 0.5014, 0.0019, 0.0929], ["In", 0.7401, 0.2563, 0.093], ["Ga", 0.4901, 0.509, 0.0971], ["In", 0.744, 0.7548, 0.0947], ["Sb", 0.114, 0.395, 0.0407], ["Sb", 0.3687, 0.1267, 0.0514], ["Sb", 0.1252, 0.8758, 0.0415], ["Sb", 0.3791, 0.6208, 0.0432], ["Sb", 0.5937, 0.3872, 0.0497], ["Sb", 0.8807, 0.1145, 0.0524], ["Sb", 0.6196, 0.8775, 0.0431], ["Sb", 0.8769, 0.6202, 0.0522], ["Ga", 0.0108, 0.2284, 0.0094], ["In", 0.2471, 0.0266, 0.9915], ["Ga", 0.9943, 0.7397, 0.0036], ["In", 0.2574, 0.5168, 0.9815], ["Ga", 0.4364, 0.289, 0.0086], ["In", 0.8133, 0.9433, 0.0041], ["Ga", 0.5101, 0.7354, 0.9979], ["In", 0.722, 0.5183, 0.0024], ["O", 0.1894, 0.5189, 0.7634], ["O", 0.5405, 0.956, 0.6624], ["Al", 0.5647, 0.1266, 0.7252], ["Al", 0.6143, 0.0966, 0.8592], ["O", 0.0136, 0.5923, 0.6751], ["Al", 0.4356, 0.9167, 0.8396], ["O", 0.0859, 0.7517, 0.8224], ["Ta", 0.9229, 0.4718, 0.6713], ["O", 0.1486, 0.0729, 0.7191], ["O", 0.7764, 0.8586, 0.5284], ["O", 0.1831, 0.1665, 0.588], ["O", 0.0465, 0.6485, 0.9627], ["O", 0.2346, 0.8104, 0.902], ["O", 0.1264, 0.2611, 0.9266], ["O", 0.1987, 0.6562, 0.529], ["O", 0.4959, 0.3854, 0.643], ["Al", 0.0844, 0.132, 0.9387], ["O", 0.5559, 0.2195, 0.7669], ["O", 0.2812, 0.3943, 0.6223], ["O", 0.554, 0.1547, 0.9001], ["O", 0.3362, 0.2226, 0.9128], ["Al", 0.0082, 0.0892, 0.7146], ["Al", 0.1416, 0.9127, 0.9036], ["Al", 0.844, 0.0074, 0.6536], ["Al", 0.9056, 0.8037, 0.9163], ["O", 0.3299, 0.9778, 0.7205], ["O", 0.3311, 0.0476, 0.6543], ["Al", 0.2782, 0.0782, 0.6071], ["O", 0.1988, 0.4853, 0.6864], ["Al", 0.2351, 0.3571, 0.7074], ["Al", 0.6786, 0.8451, 0.5645], ["O", 0.7588, 0.2084, 0.9129], ["Al", 0.647, 0.8671, 0.6614], ["Al", 0.1726, 0.4847, 0.8804], ["Al", 0.2102, 0.8512, 0.6454], ["O", 0.094, 0.6852, 0.7309], ["O", 0.9934, 0.3869, 0.6369], ["O", 0.944, 0.2179, 0.7254], ["O", 0.4503, 0.4917, 0.5659], ["O", 0.1363, 0.8835, 0.7711], ["O", 0.0581, 0.1777, 0.8273], ["O", 0.6463, 0.101, 0.4703], ["Al", 0.0117, 0.3001, 0.8374], ["O", 0.5123, 0.2421, 0.9634], ["O", 0.9835, 0.0879, 0.9014], ["Al", 0.8211, 0.6753, 0.7728], ["Al", 0.0338, 0.0007, 0.6208], ["O", 0.5794, 0.943, 0.5655], ["Al", 0.7596, 0.4491, 0.5994], ["O", 0.9145, 0.9214, 0.619], ["Al", 0.8741, 0.4714, 0.7962], ["Al", 0.3714, 0.3081, 0.6513], ["Al", 0.0067, 0.6578, 0.8509], ["Al", 0.5022, 0.4741, 0.6855], ["Al", 0.5951, 0.9368, 0.7877], ["Al", 0.4168, 0.3828, 0.5351], ["O", 0.4944, 0.6915, 0.6048], ["O", 0.824, 0.5245, 0.636], ["O", 0.4172, 0.701, 0.5278], ["O", 0.2282, 0.4442, 0.9254], ["Al", 0.299, 0.1173, 0.6996], ["O", 0.5796, 0.0005, 0.743], ["O", 0.0763, 0.3905, 0.8685], ["O", 0.4346, 0.1799, 0.712], ["O", 0.9063, 0.2944, 0.8741], ["Al", 0.4092, 0.9444, 0.6754], ["O", 0.3865, 0.3814, 0.7777], ["O", 0.7254, 0.2634, 0.5144], ["Al", 0.4712, 0.1752, 0.58], ["O", 0.929, 0.2052, 0.5337], ["O", 0.1113, 0.6103, 0.8832], ["O", 0.7674, 0.1468, 0.7613], ["Ta", 0.691, 0.5749, 0.8452], ["Al", 0.2839, 0.5219, 0.6451], ["O", 0.7489, 0.7369, 0.732], ["O", 0.3984, 0.0373, 0.9571], ["Al", 0.8498, 0.3169, 0.5255], ["Al", 0.8061, 0.941, 0.8432], ["O", 0.3104, 0.8947, 0.8218], ["Al", 0.7968, 0.2515, 0.7234], ["O", 0.8959, 0.0355, 0.8224], ["Al", 0.0148, 0.0636, 0.8493], ["Ta", 0.1348, 0.6638, 0.5778], ["O", 0.7075, 0.9973, 0.8745], ["O", 0.4279, 0.4056, 0.4855], ["O", 0.6438, 0.5076, 0.5821], ["O", 0.1455, 0.8592, 0.6918], ["O", 0.9493, 0.9742, 0.5204], ["O", 0.8673, 0.4021, 0.5678], ["Ta", 0.639, 0.2828, 0.9331], ["O", 0.2593, 0.2413, 0.6784], ["Al", 0.2574, 0.3111, 0.9356], ["Al", 0.9396, 0.5782, 0.9369], ["O", 0.9052, 0.8269, 0.9743], ["Al", 0.8685, 0.1323, 0.9279], ["O", 0.7012, 0.3657, 0.9701], ["Al", 0.1406, 0.7042, 0.9239], ["Al", 0.853, 0.7928, 0.6318], ["Al", 0.0578, 0.734, 0.6809], ["O", 0.9931, 0.0883, 0.584], ["O", 0.5793, 0.1414, 0.6124], ["Al", 0.7673, 0.3119, 0.8664], ["O", 0.2503, 0.6118, 0.6089], ["O", 0.6941, 0.2094, 0.8375], ["O", 0.2957, 0.313, 0.5383], ["O", 0.6677, 0.6152, 0.8959], ["Ta", 0.9251, 0.8144, 0.5405], ["O", 0.0433, 0.5496, 0.5785], ["Al", 0.0669, 0.1865, 0.5559], ["O", 0.1533, 0.3088, 0.7435], ["O", 0.4468, 0.9444, 0.494], ["O", 0.5369, 0.0216, 0.8255], ["O", 0.3779, 0.3822, 0.7011], ["O", 0.6207, 0.6554, 0.9778], ["O", 0.9743, 0.0598, 0.6651], ["O", 0.3798, 0.0472, 0.5733], ["O", 0.27, 0.4846, 0.8444], ["Al", 0.5576, 0.4037, 0.5957], ["O", 0.9988, 0.4501, 0.7253], ["O", 0.1706, 0.9671, 0.6182], ["O", 0.8076, 0.0185, 0.9471], ["O", 0.8877, 0.871, 0.8718], ["O", 0.3204, 0.3481, 0.983], ["Al", 0.7102, 0.6801, 0.9388], ["O", 0.9593, 0.3597, 0.7939], ["O", 0.7692, 0.9272, 0.6876], ["O", 0.6004, 0.9463, 0.9514], ["Al", 0.6765, 0.211, 0.6411], ["O", 0.0493, 0.8173, 0.9187], ["Al", 0.467, 0.6939, 0.8239], ["O", 0.5074, 0.3057, 0.5636], ["O", 0.0934, 0.3263, 0.5674], ["O", 0.7923, 0.537, 0.7591], ["O", 0.8798, 0.3824, 0.482], ["O", 0.8123, 0.5986, 0.9572], ["Ta", 0.5178, 0.6284, 0.5549], ["O", 0.2648, 0.6533, 0.9428], ["O", 0.5636, 0.4005, 0.7257], ["Al", 0.438, 0.1509, 0.93], ["O", 0.7387, 0.9368, 0.7953], ["O", 0.9177, 0.7793, 0.7631], ["O", 0.9414, 0.5906, 0.8102], ["O", 0.3496, 0.8225, 0.655], ["Al", 0.6711, 0.6806, 0.6923], ["Al", 0.2349, 0.2982, 0.5859], ["Al", 0.6591, 0.1428, 0.5198], ["Al", 0.0213, 0.3244, 0.7475], ["Al", 0.71, 0.9383, 0.923], ["O", 0.1233, 0.7467, 0.6334], ["O", 0.5296, 0.1232, 0.5352], ["Al", 0.1069, 0.546, 0.7209], ["O", 0.1109, 0.1327, 0.9914], ["O", 0.4432, 0.9247, 0.8898], ["O", 0.433, 0.7968, 0.9551], ["O", 0.7788, 0.4438, 0.8364], ["Al", 0.4711, 0.9273, 0.9391], ["O", 0.9676, 0.4482, 0.9374], ["O", 0.4191, 0.7038, 0.8715], ["O", 0.5879, 0.5835, 0.499], ["Al", 0.6639, 0.0334, 0.597], ["O", 0.3805, 0.6304, 0.79], ["O", 0.7114, 0.9028, 0.6129], ["O", 0.69, 0.3335, 0.6165], ["O", 0.7545, 0.8053, 0.9249], ["O", 0.6743, 0.2002, 0.6948], ["O", 0.5627, 0.587, 0.8222], ["Al", 0.0026, 0.4196, 0.5851], ["O", 0.3636, 0.2179, 0.6106], ["Al", 0.1956, 0.9425, 0.7291], ["O", 0.7423, 0.3404, 0.763], ["Al", 0.4711, 0.994, 0.54], ["O", 0.5197, 0.8256, 0.8094], ["Al", 0.4627, 0.3108, 0.7418], ["O", 0.9499, 0.2225, 0.955], ["O", 0.7565, 0.6849, 0.8197], ["O", 0.8686, 0.7381, 0.5849], ["O", 0.9202, 0.9899, 0.7377], ["O", 0.1212, 0.1371, 0.5084], ["Al", 0.8868, 0.077, 0.5491], ["O", 0.8082, 0.3818, 0.6968], ["O", 0.9298, 0.7894, 0.679], ["O", 0.1684, 0.0192, 0.9341], ["O", 0.7342, 0.745, 0.6531], ["O", 0.4075, 0.5776, 0.6678], ["Al", 0.179, 0.871, 0.822], ["Al", 0.3537, 0.7414, 0.9139], ["O", 0.7468, 0.0757, 0.554], ["Al", 0.0553, 0.7666, 0.7708], ["O", 0.5548, 0.7558, 0.6822], ["O", 0.6413, 0.7215, 0.5485], ["Al", 0.8518, 0.8418, 0.7193], ["Al", 0.7009, 0.448, 0.7281], ["O", 0.65, 0.3712, 0.8896], ["O", 0.0664, 0.7969, 0.5623], ["O", 0.7639, 0.1018, 0.6316], ["O", 0.919, 0.6663, 0.8944], ["O", 0.9351, 0.725, 0.5005], ["Al", 0.8335, 0.0329, 0.775], ["O", 0.6371, 0.548, 0.6944], ["Al", 0.0049, 0.3351, 0.9149], ["Al", 0.4461, 0.7111, 0.6522], ["O", 0.1107, 0.9596, 0.8545], ["Ta", 0.3107, 0.5021, 0.7928], ["Al", 0.6799, 0.2345, 0.7869]]}, "structure_after_r2scan": {"lattice_angstrom": [[12.697, 0.0, 0.0], [0.0, 12.697, 0.0], [0.0, 0.0, 33.605]], "sites_fractional": [["Ga", 0.0473, 0.03, 0.4788], ["In", 0.248, 0.2401, 0.4824], ["Ga", 0.9591, 0.4661, 0.4559], ["In", 0.2975, 0.7369, 0.4887], ["Ga", 0.528, 0.0064, 0.4594], ["In", 0.741, 0.2358, 0.4517], ["Ga", 0.5109, 0.4953, 0.4621], ["In", 0.6902, 0.7121, 0.4854], ["Sb", 0.1243, 0.3664, 0.4273], ["Sb", 0.3858, 0.1347, 0.4271], ["Sb", 0.1429, 0.8712, 0.439], ["Sb", 0.3857, 0.6277, 0.4232], ["Sb", 0.6223, 0.3804, 0.4132], ["Sb", 0.9065, 0.1155, 0.4246], ["Sb", 0.624, 0.8539, 0.4224], ["Sb", 0.8694, 0.6405, 0.4337], ["Ga", 0.0042, 0.2502, 0.377], ["In", 0.2512, 0.9998, 0.3816], ["Ga", 0.0045, 0.7562, 0.384], ["In", 0.249, 0.5001, 0.3786], ["Ga", 0.4965, 0.2505, 0.3757], ["In", 0.7552, 0.996, 0.3797], ["Ga", 0.4985, 0.7492, 0.3754], ["In", 0.765, 0.5156, 0.3763], ["Sb", 0.1164, 0.125, 0.3306], ["Sb", 0.3836, 0.375, 0.3306], ["Sb", 0.1164, 0.625, 0.3306], ["Sb", 0.3836, 0.875, 0.3306], ["Sb", 0.6164, 0.125, 0.3306], ["Sb", 0.8836, 0.375, 0.3306], ["Sb", 0.6164, 0.625, 0.3306], ["Sb", 0.8836, 0.875, 0.3306], ["Ga", 0.0, 0.0, 0.2834], ["In", 0.25, 0.25, 0.2834], ["Ga", 0.0, 0.5, 0.2834], ["In", 0.25, 0.75, 0.2834], ["Ga", 0.5, 0.0, 0.2834], ["In", 0.75, 0.25, 0.2834], ["Ga", 0.5, 0.5, 0.2834], ["In", 0.75, 0.75, 0.2834], ["Sb", 0.1164, 0.375, 0.2362], ["Sb", 0.3836, 0.125, 0.2362], ["Sb", 0.1164, 0.875, 0.2362], ["Sb", 0.3836, 0.625, 0.2362], ["Sb", 0.6164, 0.375, 0.2362], ["Sb", 0.8836, 0.125, 0.2362], ["Sb", 0.6164, 0.875, 0.2362], ["Sb", 0.8836, 0.625, 0.2362], ["Ga", 0.0, 0.25, 0.1889], ["In", 0.25, 0.0, 0.1889], ["Ga", 0.0, 0.75, 0.1889], ["In", 0.25, 0.5, 0.1889], ["Ga", 0.5, 0.25, 0.1889], ["In", 0.75, 0.0, 0.1889], ["Ga", 0.5, 0.75, 0.1889], ["In", 0.75, 0.5, 0.1889], ["Sb", 0.1164, 0.125, 0.1417], ["Sb", 0.3836, 0.375, 0.1417], ["Sb", 0.1164, 0.625, 0.1417], ["Sb", 0.3836, 0.875, 0.1417], ["Sb", 0.6164, 0.125, 0.1417], ["Sb", 0.8836, 0.375, 0.1417], ["Sb", 0.6164, 0.625, 0.1417], ["Sb", 0.8836, 0.875, 0.1417], ["Ga", 0.0076, 0.9945, 0.0945], ["In", 0.2357, 0.2641, 0.0925], ["Ga", 0.0005, 0.4982, 0.0945], ["In", 0.248, 0.7527, 0.0923], ["Ga", 0.5011, 0.0035, 0.0931], ["In", 0.7396, 0.2562, 0.0935], ["Ga", 0.4897, 0.509, 0.0969], ["In", 0.7433, 0.756, 0.0946], ["Sb", 0.1152, 0.3974, 0.0397], ["Sb", 0.3716, 0.1294, 0.0495], ["Sb", 0.1253, 0.8787, 0.041], ["Sb", 0.3793, 0.624, 0.0441], ["Sb", 0.5966, 0.3887, 0.0494], ["Sb", 0.8807, 0.1181, 0.0521], ["Sb", 0.6201, 0.8817, 0.043], ["Sb", 0.8792, 0.623, 0.052], ["Ga", 0.0102, 0.2319, 0.0088], ["In", 0.2448, 0.029, 0.9913], ["Ga", 0.9949, 0.7438, 0.0032], ["In", 0.2593, 0.5288, 0.981], ["Ga", 0.4383, 0.2959, 0.0087], ["In", 0.813, 0.9488, 0.0042], ["Ga", 0.5087, 0.7401, 0.9996], ["In", 0.721, 0.5278, 0.0034], ["O", 0.1936, 0.5161, 0.7624], ["O", 0.5439, 0.9546, 0.6675], ["Al", 0.5667, 0.1192, 0.7267], ["Al", 0.6127, 0.0982, 0.8595], ["O", 0.0212, 0.5867, 0.6734], ["Al", 0.4318, 0.9049, 0.8407], ["O", 0.0778, 0.7522, 0.8219], ["Ta", 0.927, 0.4675, 0.6714], ["O", 0.1609, 0.0726, 0.7206], ["O", 0.7728, 0.8453, 0.5198], ["O", 0.1928, 0.1578, 0.587], ["O", 0.0464, 0.6518, 0.9624], ["O", 0.2287, 0.811, 0.8971], ["O", 0.1261, 0.266, 0.9285], ["O", 0.1973, 0.6758, 0.532], ["O", 0.4999, 0.3767, 0.6429], ["Al", 0.0869, 0.1342, 0.938], ["O", 0.5581, 0.2132, 0.7682], ["O", 0.2867, 0.3845, 0.6224], ["O", 0.5484, 0.164, 0.8974], ["O", 0.3343, 0.2312, 0.9133], ["Al", 0.0215, 0.0997, 0.7163], ["Al", 0.1396, 0.9155, 0.9029], ["Al", 0.8575, 0.0082, 0.6628], ["Al", 0.9053, 0.8078, 0.9176], ["O", 0.3332, 0.9682, 0.7222], ["O", 0.3333, 0.0395, 0.656], ["Al", 0.287, 0.071, 0.6079], ["O", 0.2021, 0.4783, 0.6862], ["Al", 0.2389, 0.3508, 0.7073], ["Al", 0.701, 0.8253, 0.5664], ["O", 0.7543, 0.2197, 0.914], ["Al", 0.6486, 0.8657, 0.6667], ["Al", 0.1713, 0.4874, 0.8806], ["Al", 0.2156, 0.8492, 0.6463], ["O", 0.0935, 0.6826, 0.7307], ["O", 0.997, 0.3807, 0.6375], ["O", 0.9488, 0.2246, 0.7255], ["O", 0.4561, 0.481, 0.5651], ["O", 0.1332, 0.8792, 0.771], ["O", 0.064, 0.1795, 0.8283], ["O", 0.651, 0.0902, 0.4717], ["Al", 0.0146, 0.3001, 0.8388], ["O", 0.5129, 0.2507, 0.9621], ["O", 0.9844, 0.0925, 0.9017], ["Al", 0.8162, 0.663, 0.7772], ["Al", 0.0397, 0.0016, 0.6232], ["O", 0.5988, 0.9286, 0.5671], ["Al", 0.7643, 0.4392, 0.6003], ["O", 0.92, 0.9251, 0.6252], ["Al", 0.8756, 0.4687, 0.797], ["Al", 0.3764, 0.2988, 0.6516], ["Al", 0.0031, 0.6586, 0.8514], ["Al", 0.5033, 0.4643, 0.6858], ["Al", 0.5973, 0.9302, 0.7911], ["Al", 0.423, 0.3714, 0.5348], ["O", 0.497, 0.6809, 0.6053], ["O", 0.8289, 0.5194, 0.6356], ["O", 0.4165, 0.692, 0.5285], ["O", 0.2267, 0.4511, 0.926], ["Al", 0.3011, 0.111, 0.7011], ["O", 0.5804, 0.9955, 0.7469], ["O", 0.0746, 0.3923, 0.87], ["O", 0.4363, 0.1729, 0.7135], ["O", 0.9081, 0.2888, 0.8749], ["Al", 0.4114, 0.9376, 0.6779], ["O", 0.3863, 0.3749, 0.7778], ["O", 0.7301, 0.251, 0.5163], ["Al", 0.4804, 0.163, 0.5815], ["O", 0.9364, 0.2005, 0.5337], ["O", 0.1097, 0.6124, 0.8827], ["O", 0.7706, 0.1424, 0.7615], ["Ta", 0.6787, 0.5502, 0.8513], ["Al", 0.2867, 0.5127, 0.6448], ["O", 0.7326, 0.7191, 0.7374], ["O", 0.397, 0.0429, 0.9543], ["Al", 0.8531, 0.3095, 0.526], ["Al", 0.8087, 0.9478, 0.8443], ["O", 0.3083, 0.8911, 0.8203], ["Al", 0.8012, 0.248, 0.7242], ["O", 0.8984, 0.0385, 0.8225], ["Al", 0.0167, 0.0662, 0.8494], ["Ta", 0.1321, 0.6581, 0.58], ["O", 0.7111, 0.0062, 0.875], ["O", 0.4291, 0.3954, 0.485], ["O", 0.6494, 0.4972, 0.5823], ["O", 0.1476, 0.8573, 0.6919], ["O", 0.9521, 0.9714, 0.5201], ["O", 0.872, 0.393, 0.5686], ["Ta", 0.633, 0.2975, 0.93], ["O", 0.2634, 0.2346, 0.6785], ["Al", 0.2565, 0.3186, 0.9372], ["Al", 0.9381, 0.5833, 0.9375], ["O", 0.9038, 0.8315, 0.9747], ["Al", 0.8677, 0.1408, 0.9274], ["O", 0.6911, 0.3862, 0.965], ["Al", 0.1409, 0.7081, 0.9231], ["Al", 0.8472, 0.8033, 0.6316], ["Al", 0.0618, 0.7303, 0.6803], ["O", 0.0025, 0.0824, 0.5839], ["O", 0.5894, 0.1296, 0.6136], ["Al", 0.7704, 0.3099, 0.8654], ["O", 0.2489, 0.5982, 0.608], ["O", 0.6953, 0.2075, 0.8377], ["O", 0.3009, 0.3041, 0.5382], ["O", 0.661, 0.6148, 0.8988], ["Ta", 0.9224, 0.8194, 0.5352], ["O", 0.0451, 0.5404, 0.5769], ["Al", 0.0758, 0.1799, 0.5556], ["O", 0.156, 0.3048, 0.7433], ["O", 0.4534, 0.9317, 0.4973], ["O", 0.5346, 0.0107, 0.8299], ["O", 0.3816, 0.3752, 0.7009], ["O", 0.6205, 0.661, 0.9795], ["O", 0.988, 0.069, 0.6666], ["O", 0.3919, 0.0324, 0.5765], ["O", 0.2669, 0.4819, 0.8437], ["Al", 0.5624, 0.3942, 0.5957], ["O", 0.002, 0.4506, 0.7257], ["O", 0.1749, 0.9619, 0.6181], ["O", 0.8084, 0.0265, 0.9474], ["O", 0.8875, 0.8773, 0.8737], ["O", 0.3231, 0.3565, 0.9833], ["Al", 0.7081, 0.6857, 0.9396], ["O", 0.9651, 0.3609, 0.795], ["O", 0.7758, 0.9219, 0.6938], ["O", 0.5971, 0.9588, 0.9469], ["Al", 0.683, 0.2017, 0.6428], ["O", 0.049, 0.8221, 0.9205], ["Al", 0.4678, 0.683, 0.8249], ["O", 0.5127, 0.2943, 0.5638], ["O", 0.0997, 0.3186, 0.5684], ["O", 0.797, 0.5282, 0.758], ["O", 0.8765, 0.3762, 0.4821], ["O", 0.812, 0.607, 0.9578], ["Ta", 0.5194, 0.6206, 0.5548], ["O", 0.2655, 0.6654, 0.9429], ["O", 0.5654, 0.3937, 0.7267], ["Al", 0.4371, 0.1593, 0.9296], ["O", 0.7417, 0.9356, 0.7972], ["O", 0.9092, 0.7672, 0.7601], ["O", 0.9378, 0.5913, 0.8105], ["O", 0.3539, 0.8167, 0.6555], ["Al", 0.6629, 0.6701, 0.695], ["Al", 0.241, 0.2905, 0.5859], ["Al", 0.6673, 0.1283, 0.5216], ["Al", 0.0253, 0.3272, 0.7487], ["Al", 0.7127, 0.9452, 0.923], ["O", 0.1344, 0.741, 0.6342], ["O", 0.5388, 0.1083, 0.5373], ["Al", 0.1107, 0.5435, 0.7201], ["O", 0.1058, 0.1316, 0.9906], ["O", 0.4256, 0.8963, 0.892], ["O", 0.4324, 0.802, 0.9575], ["O", 0.7851, 0.4335, 0.836], ["Al", 0.4683, 0.9302, 0.9393], ["O", 0.9623, 0.4527, 0.9367], ["O", 0.414, 0.695, 0.8711], ["O", 0.5861, 0.5765, 0.498], ["Al", 0.6765, 0.0211, 0.6], ["O", 0.3845, 0.6241, 0.7886], ["O", 0.717, 0.8917, 0.619], ["O", 0.6956, 0.3233, 0.6172], ["O", 0.7523, 0.811, 0.9257], ["O", 0.6756, 0.194, 0.6962], ["O", 0.5528, 0.5668, 0.8265], ["Al", 0.0071, 0.4105, 0.5856], ["O", 0.3716, 0.207, 0.6113], ["Al", 0.1977, 0.9379, 0.7304], ["O", 0.7443, 0.3346, 0.7629], ["Al", 0.4849, 0.9774, 0.5438], ["O", 0.5207, 0.8165, 0.8112], ["Al", 0.4652, 0.3039, 0.743], ["O", 0.9465, 0.2309, 0.9549], ["O", 0.7456, 0.6553, 0.8227], ["O", 0.8323, 0.7626, 0.5819], ["O", 0.937, 0.0089, 0.7392], ["O", 0.126, 0.1334, 0.5073], ["Al", 0.8953, 0.075, 0.5506], ["O", 0.8098, 0.3767, 0.6963], ["O", 0.9322, 0.778, 0.6768], ["O", 0.1715, 0.0225, 0.9326], ["O", 0.7448, 0.7441, 0.6634], ["O", 0.409, 0.5697, 0.6677], ["Al", 0.1759, 0.8674, 0.8223], ["Al", 0.3564, 0.7583, 0.9111], ["O", 0.7576, 0.0646, 0.5566], ["Al", 0.0484, 0.7645, 0.7699], ["O", 0.5539, 0.7499, 0.6821], ["O", 0.6403, 0.7129, 0.5473], ["Al", 0.8342, 0.8004, 0.7139], ["Al", 0.7034, 0.4408, 0.7282], ["O", 0.6491, 0.3844, 0.8844], ["O", 0.0374, 0.7803, 0.5695], ["O", 0.7722, 0.0922, 0.6362], ["O", 0.9188, 0.6716, 0.895], ["O", 0.954, 0.7366, 0.495], ["Al", 0.8401, 0.0289, 0.7742], ["O", 0.636, 0.5378, 0.6931], ["Al", 0.0031, 0.3377, 0.9167], ["Al", 0.4463, 0.7032, 0.6521], ["O", 0.109, 0.9602, 0.8537], ["Ta", 0.3127, 0.4972, 0.7926], ["Al", 0.6833, 0.2292, 0.7868]]}, "definitions": "The barrier for holes is the channel's valence edge less the insulator's, and that for electrons is the insulator's conduction edge less the channel's. By our own rule, the glass's valence edge passes over one filled level for every 20 anions, which in oxides usually puts it 0.2 to 0.7 eV under the highest, and with nitrogen can put it further. Its conduction edge passes over up to as many empty levels that are spread over fewer than ten atoms.", "notes_on_the_results": {"caveats": ["The channel has next to no gap in this calculation, and any that the real one has would lower the barrier for electrons."]}, "run_times": ["r²SCAN and HSE06 on the channel's crystal in our DFT code (8 atoms): 296 s on 16 vCPUs (Intel Xeon).", "melt, quench and vibrations of the glass with PET-MAD, 6 runs (120 atoms): 1,662 to 2,682 s each on 4 vCPUs (AMD EPYC).", "r²SCAN relaxation of the glass in our DFT code, 6 runs (120 atoms): 97 to 299 s each on 16 vCPUs (AMD EPYC, Intel Xeon).", "levels of the glass in our DFT code, once with HSE06 and twice with dielectric-dependent PBE0, 6 runs (120 atoms): 149 to 371 s each on 16 vCPUs (AMD EPYC, Intel Xeon).", "melt and quench of the insulator on the channel with PET-MAD, 10 runs (292 atoms): 1,198 to 2,751 s each on 16 vCPUs (AMD EPYC).", "r²SCAN relaxation of the stack in our DFT code, 10 runs (292 atoms): 301 to 688 s each on 16 vCPUs (AMD EPYC, Intel Xeon)."]}